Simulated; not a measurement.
{"formula": "Ca5Mg19Si12", "space_group": "P-62m", "property": "electric field gradients and quadrupole couplings", "method": {"name": "r²SCAN", "program": "dft", "known_error": "In our tests on 74 crystals, 83 quadrupole couplings of various elements lay typically 10% from the measured ones, and within 25% four times in five, though small ones can be far off."}, "notes": ["The gradients are for atoms at rest. Vzz is the tensor's principal value of largest size. A coupling is the size of eQVzz/h, for the isotope's tabulated quadrupole moment Q (Stone, IAEA, INDC(NDS)-0833, 2021). A site's number counts its element's sites in the structure's order."], "values": {"sites": {"Ca1": {"Vzz_1e21_V_per_m2": -1.31, "asymmetry": 0.0, "isotope": "43Ca", "quadrupole_coupling_size_MHz": 1.29, "highest_NQR_line_MHz": 0.277}, "Ca2": {"Vzz_1e21_V_per_m2": -1.03, "asymmetry": 0.11, "isotope": "43Ca", "quadrupole_coupling_size_MHz": 1.01, "highest_NQR_line_MHz": 0.217}, "Mg1": {"Vzz_1e21_V_per_m2": 3.71, "asymmetry": 0.0, "Vzz_axis": "along c", "isotope": "25Mg", "quadrupole_coupling_size_MHz": 17.8, "highest_NQR_line_MHz": 5.35}, "Mg2": {"Vzz_1e21_V_per_m2": -0.59, "asymmetry": 0.19, "Vzz_axis": "at right angles to c (towards a neighbouring Si)", "isotope": "25Mg", "quadrupole_coupling_size_MHz": 2.85, "highest_NQR_line_MHz": 0.848}, "Mg3": {"Vzz_1e21_V_per_m2": -0.08, "asymmetry": 0.46, "Vzz_axis": "along c", "isotope": "25Mg", "quadrupole_coupling_size_MHz": 0.377, "highest_NQR_line_MHz": 0.109}, "Mg4": {"Vzz_1e21_V_per_m2": 0.24, "asymmetry": 0.25, "Vzz_axis": "at right angles to c (towards a neighbouring Si)", "isotope": "25Mg", "quadrupole_coupling_size_MHz": 1.16, "highest_NQR_line_MHz": 0.345}, "Mg5": {"Vzz_1e21_V_per_m2": 0.63, "asymmetry": 0.24, "Vzz_axis": "along c", "isotope": "25Mg", "quadrupole_coupling_size_MHz": 3.05, "highest_NQR_line_MHz": 0.904}, "Si1": {"Vzz_1e21_V_per_m2": -0.48, "asymmetry": 0.76}, "Si2": {"Vzz_1e21_V_per_m2": 0.42, "asymmetry": 0.25}, "Si3": {"Vzz_1e21_V_per_m2": -0.78, "asymmetry": 0.62}}}, "structure": {"cell": {"a": 14.374, "c": 4.29}, "sites": [["Ca", "2c", "1/3", "2/3", 0], ["Ca", "3g", 0.1825, 0, 0.5], ["Mg", "1a", 0, 0, 0], ["Mg", "3f", 0.5514, 0, 0], ["Mg", "3g", 0.7164, 0, 0.5], ["Mg", "6j", 0.175, 0.8001, 0], ["Mg", "6k", 0.1252, 0.4793, 0.5], ["Si", "3f", 0.359, 0, 0], ["Si", "3f", 0.8257, 0, 0], ["Si", "6k", 0.1687, 0.6824, 0.5]], "relaxed_in": "r²SCAN", "starting_structure": "a calculated one from the Open Quantum Materials Database"}, "ground_state": {"method": "r²SCAN", "program": "dft", "energy_above_hull_meV_per_atom": 39, "magnetic_order": "none"}, "notes_on_the_results": {"notes": ["At Ca1, Ca2, Si1, Si2 and Si3, a coarser mesh of k-points may change the gradient by up to a quarter, or by 0.04 × 10²¹ V/m² where it is small."]}, "run_times": {"this_property": ["r²SCAN single point with electric field gradients, 2 runs (36 atoms): 13 s (90 k-points) and 18 s (192 k-points) on 16 vCPUs (AMD EPYC)."]}}